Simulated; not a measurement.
{"formula": "LaTiO3", "space_group": "Pnma", "property": "core-level binding energy in X-ray photoemission", "of": {"line": "O 1s"}, "method": {"name": "HSE06 without the valence electrons' spin–orbit coupling, with a core electron taken out of one atom in a supercell of 80 atoms, and the valence electrons relaxed (ΔSCF)", "program": "dft", "known_error": "In our tests without moments, this calculation in HSE06 missed 25 measured lines of B to Ti by 0.45 eV on average, mostly on the low side."}, "notes": ["The spins were started in the crystal's antiferromagnetic order, but without its U.", "Counted from the valence band's top, an energy tells as much of that top as of the atom's charge, and a spectrum that is counted from the Fermi level would lie higher.", "The sites of O are numbered as the structure lists them, and a value without a site is the mean over its atoms.", "The energies are the calculation's own, with no measured line to set their scale. In the supercell, the DFT code's search for a lower state of the electrons was off. Satellites, vibrations and surfaces are left out.", "The remaining notes are on the crystal's structure and ground state.", "r²SCAN+U can choose the wrong magnetic order, or give one to a crystal that really has none.", "A U can give moments to a compound with one d electron that really has none, as it does the metal SrVO₃, and VO₂, whose ions really pair."], "caution": "The crystal's structure or ground state is in some doubt; see the notes after the results.", "structure": {"cell": {"a": 5.637, "b": 7.963, "c": 5.621}, "sites": [["La", "4c", 0.0517, 0.25, 0.4922], ["Ti", "4a", 0, 0, 0], ["O", "4c", 0.4907, 0.25, 0.585], ["O", "8d", 0.1999, 0.5424, 0.7093]], "relaxed_in": "r²SCAN+U (U = 1.4 eV on Ti)", "starting_structure": "a measured one from the Crystallography Open Database"}, "values": {"binding_energy_from_the_valence_band_top_eV": 529.33, "binding_energy_from_the_valence_band_top_by_site_eV": {"O1": 529.31, "O2": 529.33}, "counted_from": "the valence band's top"}, "ground_state": {"method": "r²SCAN+U", "program": "dft", "energy_above_hull_meV_per_atom": 0, "magnetic_order": "antiferromagnetic"}, "notes_on_the_results": {"notes": ["The same calculation in plain r²SCAN gives a mean of 530.83 eV. Part of that difference is the core's own, and alike in all of the element's crystals.", "The hole leaves the supercell charged. The DFT code adds 0.37 eV for its periodic images, with the electrons' permittivity of 5.5 to 5.7 that it gives in PBEsol+U.", "The remaining notes are on the crystal's structure and ground state.", "The lowest calculated mixture of competing phases rests on the fitted energy of Ti, with which that metal's compounds are usually off by 0.1 eV for each of its atoms, and seldom by over 0.3. Alloys and other metal-rich compounds of Ti are left out in r²SCAN+U, and one of them might lower the mixture."]}, "run_times": {"this_property": ["HSE06 single point (20 atoms, 32 k-points, spin-polarised): 6.0 min on 16 vCPUs (AMD EPYC).", "PBEsol+U DFPT permittivity and Born charges with their ground state (20 atoms, 150 k-points, 600-point k-mesh for the field's response in a reduced basis, spin-polarised): 6.3 min on 32 vCPUs (AMD EPYC).", "pydefect, image-charge correction: 1 s on 4 vCPUs (Intel Xeon).", "HSE06 ΔSCF core-level binding energy from a ground state and a core-hole run, 2 runs (80 atoms, 2×2×2 k-mesh, spin-polarised): 2.2 to 2.7 h each on 32 vCPUs (Intel Xeon).", "r²SCAN+U single point (20 atoms, 32 k-points, spin-polarised): 17 s on 4 vCPUs (AMD EPYC).", "r²SCAN single point (20 atoms, 32 k-points, spin-polarised): 26 s on 4 vCPUs (AMD EPYC).", "r²SCAN ΔSCF core-level binding energy from a ground state and a core-hole run, 2 runs (80 atoms, 2×2×2 k-mesh, spin-polarised): 3.5 min each on 16 vCPUs (AMD EPYC).", "Together these used 165 vCPU-hours."]}}